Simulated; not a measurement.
{"formula": "LaRuSn", "space_group": "Pnma", "property": "Mössbauer parameters", "of": {"nucleus": "99Ru"}, "method": {"name": "r²SCAN", "program": "dft", "known_error": "In our tests its isomer shifts missed 11 measured ones by 0.06 mm/s on average, of a range of 1.9."}, "notes": ["The parameters are for atoms at rest. Velocities are for the γ ray of 89.4 keV. The coupling is eQVzz, for the excited level's tabulated quadrupole moment Q of +231 mb (Stone, IAEA, INDC(NDS)-0833, 2021).", "The isomer shift is against Ru metal, from the density at the nucleus by a straight line that is fitted to the measured shifts of 11 sites. Four of those are complex ions, which we calculated in salts of our own choice. We haven't compared this nucleus's calculated couplings with measured ones.", "Spin–orbit coupling is left out, which can move the gradients at and beside Sn. In our tests it moved some heavy elements' by next to nothing, and Bi's in Bi₂Se₃ by over half."], "structure": {"cell": {"a": 7.783, "b": 4.951, "c": 7.265}, "sites": [["La", "4c", 0.0392, 0.25, 0.1877], ["Ru", "4c", 0.3513, 0.25, 0.9481], ["Sn", "4c", 0.1902, 0.25, 0.6181]], "relaxed_in": "r²SCAN", "starting_structure": "a guess, made by putting other elements into another crystal's structure, and relaxing or resizing it with learned potentials"}, "values": {"sites": {"Ru": {"isomer_shift_mm_per_s": -0.47, "quadrupole_coupling_mm_per_s": 0.6, "Vzz_1e21_V_per_m2": 7.79, "asymmetry": 0.27, "Vzz_axis": "towards a neighbouring Sn"}}}, "ground_state": {"method": "r²SCAN", "program": "dft", "energy_above_hull_meV_per_atom": 42, "magnetic_order": "none"}, "notes_on_the_results": {"notes": ["By Löwdin's projections, Ru's d orbitals hold 7.53 electrons, and dxy + dx²−y² − (dxz + dyz)/2 − dz² is +0.10, with z along the axis of Vzz. These counts move charge from anions to cations, so they compare only between sites with like neighbours, and to about 0.03 electron. A positive imbalance makes Vzz more positive, but uneven p orbitals, which aren't counted, often outweigh it.", "The remaining notes are on the crystal's structure and ground state.", "The crystal lies 42 meV per atom above another structure of this formula, one built by analogy with a form of CeRuSn, in space group C2/m."]}, "run_times": {"this_property": ["r²SCAN single point with electric field gradients, 2 runs (12 atoms): 13 s (320 k-points) and 20 s (648 k-points) on 16 vCPUs (AMD EPYC).", "r²SCAN single point (12 atoms, 320 k-points): 15 s on 16 vCPUs (AMD EPYC).", "Together these used 13 vCPU-minutes."]}}